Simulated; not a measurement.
{"formula": "BaGeTe2", "space_group": "C2/c", "property": "band gap under pressure", "method": {"name": "r²SCAN+rVV10, from cells of slightly less and more volume with the shape and atoms relaxed, at 0 K", "program": "dft", "known_error": "In our tests of r²SCAN on nine mostly stiff crystals without moments, the gap's dE/d ln V was on average 1.0 eV from the measured one and its dE/dP 7 meV per GPa, though a soft crystal's error per GPa can be many times that."}, "notes": ["The slopes leave out spin–orbit coupling, which can change them.", "The remaining notes are on the crystal's structure and ground state.", "The gap in r²SCAN+rVV10 is typically 20 to 30% too narrow, by our tests."], "caution": "Some of these results are doubtful; see the notes after them.", "values": {"gap_slope_with_pressure_meV_per_GPa": -73.1, "gap_slope_with_log_volume_eV": 1.78, "least_direct_gap_slope_with_log_volume_eV": 0.62, "hydrostatic_bulk_modulus_GPa": 24.4}, "structure": {"cell": {"a": 9.055, "b": 10.294, "c": 7.645, "beta": 121.36}, "sites": [["Ba", "4e", 0, 0.1373, 0.25], ["Ge", "4e", 0, 0.5649, 0.25], ["Te", "8f", 0.223, 0.396, 0.2202]], "relaxed_in": "r²SCAN+rVV10", "starting_structure": "a calculated one from the Alexandria database"}, "ground_state": {"method": "r²SCAN+rVV10", "program": "dft", "energy_above_hull_meV_per_atom": 141, "band_gap_eV": 1.63, "band_gap_with_spin_orbit_eV": 1.58, "magnetic_order": "none"}, "notes_on_the_results": {"notes": ["With 2% less and more volume (steps of 0.02 in ln V), and the shape and atoms relaxed, the pressure changes by +0.50 and −0.47 GPa, which is a bulk modulus of 24.4 GPa. Each 1% of volume changes a by 0.65%, b by 0.10% and c by 0.48%, and the angles too.", "The r²SCAN+rVV10 gap changes by −35 meV when squeezed and by +37 meV when stretched, so dE/d ln V is 1.78 eV and dE/dP is −73.1 meV per GPa.", "The least direct gap changes by −13 meV when squeezed and by +12 meV when stretched, so its dE/d ln V is 0.62 eV and its dE/dP is −25.6 meV per GPa.", "A slope of under 1 eV in the volume is within the method's error, so even its sign is unsure."]}, "run_times": {"this_property": ["r²SCAN+rVV10 relaxation in a fixed cell, 9 runs (8 atoms, 128 k-points): from 7 s (1 step) to 16 s (5 steps) on 16 vCPUs (AMD EPYC), summing to 96 s.", "r²SCAN+rVV10 single point with band energies, 3 runs (8 atoms, 36 k-points, bands at 60 k-points): 5 to 8 s each on 16 vCPUs (AMD EPYC), summing to 20 s.", "Together these used 31 vCPU-minutes."]}}